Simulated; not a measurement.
{"formula": "MnFe2O4", "space_group": "Fd-3m", "property": "an insulator's band gap by Slater's half-occupation idea, a semilocal stand-in for GW", "method": {"name": "the DFT-1/2 method, starting from the crystal as relaxed in r²SCAN+U (U = 1.7 eV on Mn and 2.5 eV on Fe)", "program": "VASP 6.6.1; Quantum ESPRESSO 7.5 for the free atoms' tabulated potentials", "run_in": "PBEsol-1/2", "in_general": "Ferreira, Marques and Teles's method (2008) adds to PBEsol the change in an atom's potential on losing half an electron, cut off to give the widest gap. It is self-consistent, without spin–orbit coupling. Against Tran and Blaha's measured gaps (2017), ours average 0.3 eV too wide for 32 semiconductors (at worst 1.0), and too narrow for five wide-gap oxides (0.5), seven wide-gap halides (1.0), and copper(I) oxide and halides (0.9). Quantum ESPRESSO's atomic code gives that change in the potential, and VASP the levels. Our own scripts trim the change, add it to the PAW data, choose the shells and radii, and find the band edges.", "caveats": ["The method is poor for magnets. In our tests the gaps of Fe₂O₃, MnO and NiO lay 0.6, 1.6 and 3.3 eV under the measured ones, Cr₂O₃'s wasn't widened, and CoO's and EuO's stayed closed. Both spins have the same correction here, but Doumont, Tran and Blaha (2019) did little better on the first five with one that depends on the spin. It can also err the other way: ferromagnetic GdN got a least direct gap of 1.9 eV, for a measured optical gap of 0.9 (Trodahl et al., 2007).", "Its base functional and its rule for d shells were kept here partly because the alternatives overshot measured gaps further, and this crystal may have been among those compared.", "It is calculated as a normal spinel, with all the Mn on the tetrahedral sites. Real samples are partly inverted."]}, "notes": ["In plain PBEsol, the valence top's projection on the atoms' orbitals is 63% Mn d and 35% O p. Half an electron was taken from each of Mn 3d and O 2p.", "The method is poor for magnets. In our tests the gaps of Fe₂O₃, MnO and NiO lay 0.6, 1.6 and 3.3 eV under the measured ones, Cr₂O₃'s wasn't widened, and CoO's and EuO's stayed closed. Both spins have the same correction here, but Doumont, Tran and Blaha (2019) did little better on the first five with one that depends on the spin. It can also err the other way: ferromagnetic GdN got a least direct gap of 1.9 eV, for a measured optical gap of 0.9 (Trodahl et al., 2007)."], "structure": {"origin_choice": 2, "cell": {"a": 8.532}, "sites": [["Mn", "8a", 0.125, 0.125, 0.125], ["Fe", "16d", 0.5, 0.5, 0.5], ["O", "32e", 0.2613, 0.2613, 0.2613]], "relaxed_in": "r²SCAN+U (U = 1.7 eV on Mn and 2.5 eV on Fe)", "starting_structure": "a measured one from the Crystallography Open Database"}, "values": {"band_gap_in_PBEsol-1/2_in_eV": 0.71, "excess_of_the_least_direct_gap_over_the_band_gap_in_PBEsol-1/2_in_eV": 0}, "notes_on_the_results": {"notes": ["Band gap in PBEsol-1/2, by VASP, on the structure and in the magnetic order that r²SCAN+U gave: 0.71 eV, direct, at Γ. Both edges belong to the minority spin.", "The radii were scanned on a coarser k-mesh, where plain PBEsol gives no gap. With Mn 3d's potential cut off at 1.19, 1.40 and 1.63 Å, the gap is 0.68, 0.71 and 0.70 eV, against 0.03 without it, so 1.48 Å was taken, at the peak of a curve through those. With O 2p's potential cut off at 1.27, 1.49 and 1.74 Å, the gap is 0.67, 0.71 and 0.65 eV, against 0.00 without it, so 1.47 Å was taken, at the peak of a curve through those.", "With the correction, the projection is 69% Mn d and 28% O p at the valence top, and 96% Fe d at the conduction bottom.", "Band gap in r²SCAN+U itself, by our DFT code in the ground state: 1.03 eV, direct, at Γ.", "Moments within atomic spheres in PBEsol-1/2: Mn 3.82 μB (r²SCAN+U has 3.93), Fe 4.01 μB (r²SCAN+U has 3.99), O 0.17 μB (r²SCAN+U has 0.26)."]}, "run_times": {"this_calculation": ["VASP, PBEsol-1/2 ground state and band-edge search, with the coarser runs that choose the correction (14 atoms, 4×4×4 k-mesh, spin-polarised): 32 min on 16 vCPUs (AMD EPYC)."]}}